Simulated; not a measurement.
{"formula": "Ge4Se3S", "space_group": "P-1", "property": "point defect", "of": {"defect": "La on Ge's site", "site": ["Ge", "2i", 0.244, 0.8698, 0.3799]}, "method": {"name": "HSE06 supercell at one k-point, with the atoms relaxed from where r²SCAN+rVV10 left them after a search in PBEsol, and corrected for its size, with r²SCAN+rVV10's changes of energy in a larger supercell of 144 atoms", "program": "VASP 6.6.1, with our DFT code for the band gap and the permittivities, and pydefect 0.10.1 for the correction", "known_error": "Twenty donors' levels were 0.13 eV from measured ones on average, but the eight deeper than 0.1 eV were 0.3 off and the worst 1.2; those tests had no larger supercell and no relaxation in the hybrid. This method failed a later check on impurities of many sorts, though it would have passed without the cases in Ge. It missed 11 of 52 measured levels, and we allowed at most a fifth. With each missed one put at a band edge, it was off by 17% of the gap on average, and a guess of mid-gap by 24%. That leaves out 54 more, which it hadn't settled or hadn't been run for. Of the 33 in hosts other than Ge it missed 2, and was off by 9%, against that guess's 24%."}, "notes": ["Only the nearest neighbours are listed, so longer bonds may be left out. An element's sites are numbered in the order in which the structure lists them.", "A shallow level's depth isn't the hybrid's own, since the model takes its mass and permittivity from the study in r²SCAN.", "The remaining notes are on the crystal's structure and ground state.", "The gap in r²SCAN+rVV10 is typically 20 to 30% too narrow, by our tests."], "caution": "Some of these results are doubtful; see the notes after them.", "structure": {"cell": {"a": 5.877, "b": 5.877, "c": 11.481, "alpha": 101.78, "beta": 102.24, "gamma": 100.62}, "sites": [["Ge", "2i", 0.1279, 0.2457, 0.1247], ["Ge", "2i", 0.2415, 0.6162, 0.6207], ["Ge", "2i", 0.244, 0.8698, 0.3799], ["Ge", "2i", 0.3624, 0.255, 0.8678], ["Se", "2i", 0.2074, 0.6968, 0.1511], ["Se", "2i", 0.2975, 0.8065, 0.8499], ["Se", "2i", 0.3034, 0.2988, 0.3547], ["S", "2i", 0.1889, 0.2113, 0.6501]], "relaxed_in": "r²SCAN+rVV10", "starting_structure": "an ordered model of a disordered alloy, made by putting other elements into a structure from the Materials Project or the Crystallography Open Database and relaxing it with the learned potential PET-OMat"}, "values": {"host_band_gap_eV": 1.46, "stable_charges": [1, 0], "further_charges_may_be_stable": true, "transition_levels": [{"charges": "+1/0", "above_valence_band_eV": 1.45, "below_conduction_band_eV": 0.01, "kind": "shallow donor"}]}, "ground_state": {"method": "r²SCAN+rVV10", "program": "our DFT code", "energy_above_hull_meV_per_atom": 31, "magnetic_order": "none"}, "notes_on_the_results": {"notes": ["Charges from +1 to −1 were calculated, in a supercell of 64 atoms whose images lie 11.8 Å apart. There, at one mean-value k-point, away from Γ, VASP relaxed 33 defect structures with PBEsol, and then, with r²SCAN+rVV10, the best at each charge that the defect held. A relaxation stops, often at its first step in the second functional, once it is predicted to gain under 4 meV more in the first or 8 meV in the second, and that gain is counted. One that runs out of steps may have up to 50 meV left. The size correction (after Kumagai and Oba) uses a static permittivity of 17 to 22 by axis. Each of three sites of Ge had its own search through the charges. The numbers here are for the site Ge3, on which the defect costs least in r²SCAN+rVV10, to within 0.05 eV, at a charge of +1. Of the four sites that Ge has, only three were calculated.", "VASP then relaxed the perfect cell and two of the defect's structures in HSE06, on the same lattice but without dispersion forces. The perfect cell's atoms moved by up to 0.01 Å, which gained 0.02 eV, and the defect's structures were given the same moves beforehand. The valence-band top is the perfect cell's highest level, moved by r²SCAN's step from its k-point to the true top. The gap of 1.46 eV is HSE06's by our DFT code on r²SCAN's structure, plus the 0.01 eV by which relaxing widened it at the cell's k-point.", "With r²SCAN+rVV10, VASP also relaxed the states that are stable or nearly so in a larger supercell, of 144 atoms whose images lie 15.6 Å apart, and corrected them likewise. That changed their energies by 0.00 eV at +1. HSE06 wasn't run in that cell, and its energies at those charges are given the same changes.", "As the Fermi level rises through the gap, the defect's charge goes from +1 to 0. (+1/0) is shallow: no deeper state of its electron was found, and a hydrogen-like model with a calculated band mass of 0.28 free-electron masses binds it by roughly 0.011 eV. No negative state was found to be stable in the gap.", "Counting from the valence-band top, the study from r²SCAN+rVV10's energies, in HSE06's gap of 1.45 eV on r²SCAN's structure, has (+1/0) shallow, about 0.011 eV from the conduction-band bottom by a hydrogen-like model.", "At a charge of +1, it has 3 S at 2.91 to 3.17 Å, 4 Se at 2.99 to 3.34 Å and 2 Ge at 3.18 Å, where Ge had 1 S at 2.43 Å and 2 Se at 2.56 Å, and lies 0.6 Å off the site.", "In HSE06 some of the charge is in a band at a charge of 0, so that state is left out.", "The defect's own relaxation in HSE06 gained 0.02 eV at +1.", "Where La has a partly filled d or f shell, its levels are less sure, since its starting structures and spins come from semilocal functionals, and a hybrid too can misplace such a shell. At a charge of −1 the extra electrons spread widely from each of the search's usual starting structures that settled in PBEsol, whose conduction band lies too low. So four distorted starting structures were relaxed again at a k-point where that band lies 0.61 eV higher. None gave a settled structure with those electrons localised in the gap. A DX centre isn't ruled out.", "The levels on the other sites are only for information, and are from r²SCAN+rVV10's energies in the first supercell, counted from HSE06's valence-band top. On Ge2 it costs 0.05 eV more in mid-gap, and has (+1/0) shallow, about 0.011 eV from the conduction-band bottom by a hydrogen-like model. On Ge1 it costs 0.11 eV more in mid-gap, and has (+1/0) shallow, about 0.011 eV from the conduction-band bottom by a hydrogen-like model.", "These further numbers aren't settled. A state at a charge of 0 isn't counted, since some of the charge is in a band. If it is counted, then by HSE06's own states, at +1 and 0, (+1/0) lies 0.11 eV below the conduction-band bottom. The energy of so spread an electron depends on the cell. At its one k-point, the perfect crystal's lowest empty level lies 0.10 eV above the conduction-band bottom, and the electron gains up to 0.09 eV by exchange with itself.", "The functionals r²SCAN+rVV10, HSE06 and DD-RSH-CAM agree that this defect can turn positive (a donor level), and that it is stable at a charge of +1 and 0. A level counts here however deep it is, and needn't dope the crystal. Further charges may be stable in each. The one level that can be compared is (+1/0): r²SCAN+rVV10, HSE06 and DD-RSH-CAM make it shallow by the same hydrogen-like model, and differ by under 1% of the gap. These results aren't independent: each hybrid starts from r²SCAN+rVV10's structures and spins and tries no other charge, and r²SCAN+rVV10 takes HSE06's band edges."]}, "run_times": {"this_property": ["Our DFT code, r²SCAN single point (16 atoms, 32 k-points): 13 s on 4 vCPUs (AMD EPYC).", "Our DFT code, r²SCAN single point (16 atoms, 140 k-points): 18 s on 16 vCPUs (AMD EPYC).", "Our DFT code, r²SCAN single point with band energies, 3 runs (16 atoms): from 8 s (60 k-points, bands at 4 k-points) to 20 s (32 k-points, bands at 133 k-points) on 16 vCPUs (AMD EPYC), summing to 41 s.", "Our DFT code, r²SCAN single point with band energies (16 atoms, 32 k-points, bands at 15 k-points): 17 s on 4 vCPUs (AMD EPYC).", "Our DFT code, HSE06 single point with band energies (16 atoms, 60 k-points, bands at 9 k-points): 6.8 min on 32 vCPUs (AMD EPYC).", "Our DFT code, r²SCAN DFPT Γ-point phonons, permittivity and Born charges with their ground state (16 atoms, 84 k-points, 216-point k-mesh for the density and further k-points of its own for the field's response): 7.6 min on 16 vCPUs (AMD EPYC).", "pydefect, finite-size charge corrections, 32 runs: 1 to 5 s each on 4 vCPUs (AMD EPYC), summing to 83 s.", "Its runs, timed or not, include those on the perfect crystal, and the semilocal search for the defect's structures."]}}